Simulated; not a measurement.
{"formula": "Ba3CaSn3", "space_group": "Cmcm", "property": "orbital make-up of the electronic states", "method": {"name": "r²SCAN, with Löwdin's projections of the states", "program": "our DFT code", "known_error": "In our tests on 61 crystals, our DFT code and VASP agreed within 0.05 eV on a centre and 1 point on a share nine times in ten, but another choice of orbitals often changes a share by 10 to 60% of itself, and typically moves a centre by 0.1 eV, or by 0.3 for an early metal's d and 0.7 for a metal's p."}, "notes": ["Our DFT code projects the states on free atoms' orbitals, made orthogonal by Löwdin's method, and our own script averages over energy, so counts and shares are approximate.", "A shell's centre is the mean energy of the middle 80% of its filled states, over all its element's atoms, and its marks are the means around their 10% and 90% points. Its count includes its share of the bonds, so a formally empty shell has one too.", "Energies are from the Fermi level, and states are counted down to −17 eV. A shell may have gaps between its marks, so its centre is a mean and needn't be a level. Weight in a distant band can pull a mark far out, and the centre too.", "Densities of states are of both spins, and are converged to about 5%, except beside narrow peaks and in dips. Those at the Fermi level are averaged over about 0.1 eV, so beside a steep edge they take in its tail.", "The rest of the states lies in shells that aren't named, such as most elements' outer s, or in no orbital, as between the atoms. Most metals' empty p shells aren't projected on, so their neighbours' counts and shares take in part of that weight.", "The empty d shells of Ba and Ca are projected on for the shares, and not for the counts.", "The d shells of Ba and Ca are wide enough to take in part of the neighbours' states, so their weight at the Fermi level can be too high.", "These states are calculated without spin–orbit coupling, which would split Ba 5p and Sn 5p."], "structure": {"cell": {"a": 5.246, "b": 12.536, "c": 16.811}, "sites": [["Ba", "4c", 0, 0.0245, 0.25], ["Ba", "8f", 0, 0.293, 0.1103], ["Ca", "4a", 0, 0, 0], ["Sn", "4c", 0, 0.727, 0.25], ["Sn", "8f", 0, 0.4074, 0.5992]], "relaxed_in": "r²SCAN", "starting_structure": "a calculated one from the Alexandria database"}, "values": {"filled_shells": {"Ba 5p": {"electrons_per_atom": 6.0, "centre_eV": -14.16, "lower_mark_eV": -14.4, "upper_mark_eV": -14.0}, "Sn 5s": {"electrons_per_atom": 1.7, "centre_eV": -6.83, "lower_mark_eV": -8.0, "upper_mark_eV": -4.8}, "Sn 5p": {"electrons_per_atom": 3.8, "centre_eV": -1.47, "lower_mark_eV": -3.9, "upper_mark_eV": -0.6}}, "states_at_the_fermi_level_per_eV_per_atom": 0.12, "mean_states_per_eV_per_atom_in_ranges_from_the_fermi_level": {"−1.5 to 0 eV": 0.76, "−0.3 to 0 eV": 0.13, "0 to 0.3 eV": 0.37, "0 to 1.5 eV": 0.75}, "shares_at_the_fermi_level_percent": {"Ba 5d": 37, "Sn 5p": 36, "Ca 3d": 13, "Sn 5s": 3, "the rest": 11}, "states_at_the_fermi_level_per_eV_per_atom_of_its_element": {"Ba 5d": 0.1, "Ca 3d": 0.1, "Sn 5s": 0.008, "Sn 5p": 0.098}}, "ground_state": {"method": "r²SCAN", "program": "our DFT code", "energy_above_hull_meV_per_atom": 63, "magnetic_order": "none"}, "notes_on_the_results": {"notes": ["Within 1.5 eV of the Fermi level the density of states, per eV and atom and averaged over about 0.1 eV, is highest (1.64) at −0.80 eV. It stays above half of that from −1.18 to −0.58 eV. Within 1.5 eV of the Fermi level it is lowest (0.099) at −0.05 eV."]}, "run_times": {"this_property": ["Our DFT code, r²SCAN single point with density of states, 2 runs (14 atoms, 192 k-points, 784-point k-mesh for the density of states): 76 to 92 s each on 16 vCPUs (AMD EPYC).", "Of these, the runs added for the analysis of the shells (methods run: r²SCAN) used 25 vCPU-minutes.", "Of these, the runs added for the analysis of the Fermi level (methods run: r²SCAN) used 20 vCPU-minutes.", "A calculation may also rest on runs that weren't added for it."]}}